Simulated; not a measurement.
{"formula": "Y4Ti3SnO14", "space_group": "R-3m", "property": "spin–orbit splittings at the band edges", "method": {"name": "r²SCAN with spin–orbit coupling", "program": "dft", "known_error": "In our tests on 11 semiconductors with no atom heavier than tellurium, r²SCAN's split-off energies were typically 5% under the measured ones (in Carrier and Wei, arXiv:cond-mat/0403409), while its gaps are usually too narrow, and its spin splittings have had only one test against measurement (Sakano et al., arXiv:1205.3005)."}, "notes": ["The bands, and so the gap, were made self-consistent with spin–orbit coupling, with no atom moved.", "The crystal has an inversion, which with time reversal keeps every level twofold, so no band's spins are split.", "Coordinates of k are in the reciprocal axes of the conventional cell.", "The remaining notes are on the crystal's structure and ground state.", "In a wide-gap oxide of Ti, V, Nb, Ta, Mo or W, the gap in r²SCAN is typically 0 to 15% below the measured edge of absorption, by our tests."], "structure": {"cell": {"a": 7.197, "c": 17.6}, "sites": [["Y", "3a", 0, 0, 0], ["Y", "9d", 0.5, 0, 0.5], ["Ti", "9e", 0.5, 0, 0], ["Sn", "3b", 0, 0, 0.5], ["O", "6c", 0, 0, 0.1241], ["O", "18h", 0.1353, 0.8647, 0.69], ["O", "18h", 0.1437, 0.8563, 0.4439]], "relaxed_in": "r²SCAN", "starting_structure": "a calculated one from the Materials Project"}, "values": {"r²SCAN_gap_without_the_coupling_eV": 3.51, "r²SCAN_gap_with_the_coupling_eV": 3.5, "valence_top_at": "zone-boundary point k = (0, 0.5, 1)", "conduction_bottom_at": "Γ", "valence_spin_splitting_meV": 0, "valence_spin_splitting_coefficient_α_eV_Å": 0, "conduction_spin_splitting_meV": 0, "conduction_spin_splitting_coefficient_α_eV_Å": 0}, "ground_state": {"method": "r²SCAN", "program": "dft", "energy_above_hull_meV_per_atom": 10, "magnetic_order": "none"}, "notes_on_the_results": {"notes": ["Without the coupling, neither edge is a threefold level that lies clear of the other bands, so no split-off energy is given."]}, "run_times": {"this_property": ["r²SCAN+SOC single point with band energies (22 atoms, 50 k-points, with a search for the band edges over many further k-points): 20 s on 16 vCPUs (AMD EPYC)."]}}